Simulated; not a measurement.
{"reaction": "Pd(CO)2 → Pd(CO) + CO", "what": "Loss of CO from dicarbonylpalladium as a neutral molecule, in the gas", "ligands": {"CO": "carbonyl"}, "about": "Each species is calculated as one uncharged molecule in vacuum, in its lowest form found, whatever its form in a real solid, liquid or vapour. Molecules are chosen to fill series, and some have never been made.", "series": ["Loss of CO from M(CO)2 as a neutral molecule, in the gas", "Loss of L from PdL2 as a neutral molecule, in the gas", "Loss of CO from Pd(CO)ₙ as a neutral molecule, in the gas"], "method": {"program": "The DFT code, in Gaussian basis sets, with all electrons and scalar relativity (X2C).", "structures": "Shapes, conformers and spins were searched with the learned potential OrbMol-v2. The lowest few of each spin were then relaxed in PBE0-D3(BJ), which also gave the harmonic vibrations. That used x2c-TZVPPall on C and H, and the energies' basis on other atoms.", "energies": "Single points on those structures, each with a search for lower electronic states, in x2c-TZVPPall (quadruple zeta from K on) with added diffuse functions, and with no counterpoise correction. Open shells are unrestricted, and so is a singlet where that lowers it. Each species has the spin that is lowest in ωB97M-V, which is the main method. ωB97M(2) is a double hybrid. Its second-order term can fail badly for a partly filled d shell, above all in the first row.", "CCSD(T)": "On restricted Hartree–Fock orbitals, in x2c-TZVPPall, plus MP2's change on going to x2c-QZVPPall with added diffuse functions. Hf to Hg instead have cc-pwCVTZ-PP and cc-pwCVQZ-PP, with core potentials. The valence is correlated, with any shells just under it, and the rest is frozen. It isn't extrapolated to a complete basis.", "thermal_terms": "An ideal gas at 1 bar, of rigid rotors with PBE0-D3(BJ)'s unscaled harmonic vibrations. The entropy of modes under about 100 cm⁻¹ is damped by Grimme's formula. Only one conformer counts, so entropies and free energies of floppy molecules are rough. All the methods share these terms, and the spin–orbit shift.", "charges_and_bond_orders": "Intrinsic charges and spin populations come from the DFT code's own form of intrinsic atomic orbitals, and bond orders are Wiberg–Mayer indices in similar orbitals.", "spin_orbit_coupling": "Its shift is that of self-consistent two-component PBE0, in a triple-zeta basis with spin–orbit core potentials on heavy atoms. A light degenerate radical has its first-order lowering instead, and a free F, Cl or Br atom has its hydride's shift plus that lowering (an atom's from the DFT code's built-in PBE atom)."}, "check_against_measurements": "This reaction counts as unchecked, as the check had too few cases like it. On 25 measured binding enthalpies of neutral ligands (mostly CO on transition metals, and amines and ethers on group 13), ωB97M-V is off by a mean of 13 kJ/mol (12%), and misses the marks that were set beforehand.", "check_of_the_search": "Of 139 random reactions that were searched again, with 2.5 times the effort and other random starts, 0 of 263 species and 2 of 32 saddles came out over 4 kJ/mol lower. The largest fall in a barrier was 41 kJ/mol (13%). The reaction enthalpies moved by a mean of 0.1 kJ/mol (0.04%). That leaves out 1 whose repeat hadn't ended.", "products_less_reactants": {"enthalpy_at_298_K_kJ_per_mol": {"ωB97M-V": 122.2, "PBE0-D3(BJ)": 145.9, "r²SCAN-D4": 163.2, "ωB97M(2)": 141.2, "CCSD(T)": 136.3}, "agreement": "The 5 values agree on its sign. They span 41 kJ/mol, or 34% of ωB97M-V's.", "its_parts_kJ_per_mol": {"ωB97M-V electronic energy": 125.9, "spin–orbit shift": 0.1, "PBE0-D3(BJ) zero-point energy": -6.1, "heating to 298 K": 2.2}, "PBE0-D3(BJ)_entropy_at_298_K_J_per_mol_K": 132, "ωB97M-V_Gibbs_energy_at_1_bar_kJ_per_mol": {"298 K": 83, "500 K": 56, "700 K": 29}, "D3(BJ)_dispersion's_part_of_PBE0's_value_kJ_per_mol": 3.7}, "the_broken_bond_in_PBE0-D3(BJ)": {"ligand": "CO", "distances_Å": {"Pd–C": 1.925}, "bond_order": 0.76, "relaxed_force_constant_N_per_m": 209, "ligand's_intrinsic_charge_e": -0.02, "ligand's_Bader_charge_e": -0.07, "electronic_energy_to_part_the_unrelaxed_fragments_kJ_per_mol": 156, "their_relaxation_afterwards_kJ_per_mol": {"the rest": -6, "the ligand": 0}}, "ceilings_on_the_rate": {"method": "A rough ceiling, as no path was searched: the equilibrium constant, times the rate at which the two products would rejoin if every collision of hard spheres 5 Å across did so, and at most kT/h. A barrier to rejoining, a change of spin or the need to line up makes the real rate lower, perhaps by powers of ten. It's the forward rate alone, in the high-pressure limit, so a small molecule at a reactor's pressure can be far slower, and a surface far faster. The rates aren't checked against measurements, and an error of 10 kJ/mol changes one 8-fold at 300 °C. The methods share their entropies, whose error can be tenfold too, and isn't in the spread.", "200 °C": {"log10_of_the_rate_per_s": {"ωB97M-V": 3.4, "PBE0-D3(BJ)": 0.8, "r²SCAN-D4": -1.2, "ωB97M(2)": 1.3, "CCSD(T)": 1.8}, "spread_across_methods_in_powers_of_ten": 4.5, "in_ωB97M-V": {"set_by": "the products' parting", "ΔH_kJ_per_mol": 121, "log10_of_the_prefactor_of_exp(−ΔH/RT)_per_s": 16.8}}, "300 °C": {"log10_of_the_rate_per_s": {"ωB97M-V": 5.7, "PBE0-D3(BJ)": 3.5, "r²SCAN-D4": 2.0, "ωB97M(2)": 4.0, "CCSD(T)": 4.4}, "spread_across_methods_in_powers_of_ten": 3.7, "in_ωB97M-V": {"set_by": "the products' parting", "ΔH_kJ_per_mol": 121, "log10_of_the_prefactor_of_exp(−ΔH/RT)_per_s": 16.7}}, "400 °C": {"log10_of_the_rate_per_s": {"ωB97M-V": 7.3, "PBE0-D3(BJ)": 5.5, "r²SCAN-D4": 4.1, "ωB97M(2)": 5.9, "CCSD(T)": 6.2}, "spread_across_methods_in_powers_of_ten": 3.2, "in_ωB97M-V": {"set_by": "the products' parting", "ΔH_kJ_per_mol": 120, "log10_of_the_prefactor_of_exp(−ΔH/RT)_per_s": 16.6}}}, "species": [{"species": "Pd(CO)2", "name": "dicarbonylpalladium", "formula": "C2O2Pd", "spin": "singlet", "starts_relaxed": {"by the learned potential": 16, "by DFT, until clearly higher": 3}, "in_PBE0-D3(BJ)": {"bonds_to_the_centre": [{"ligand": "CO", "count": 2, "distances_Å": {"Pd–C": 1.924}, "bond_order": 0.76, "relaxed_force_constant_N_per_m": 210, "ligand's_intrinsic_charge_e": -0.02}], "angles_degrees": {"C–Pd–C": [158]}, "centre's_charge_e": {"intrinsic": 0.04, "Bader": 0.14}, "dipole_moment_D": 0.56, "highest_filled_level_eV": -6.8, "orbital_gap_eV": 4.64, "zero_point_energy_kJ_per_mol": 38.3, "entropy_at_298_K_J_per_mol_K": 323, "strongest_harmonic_infrared_bands_[cm⁻¹,km/mol]": [[303, 4], [355, 3], [397, 143], [2147, 1790], [2216, 43]], "atoms_Å": "Pd 0.000 0.000 0.000; C -1.736 0.097 0.825; O -2.775 0.077 1.271; C 1.428 -0.713 -1.076; O 2.213 -1.199 -1.728"}}, {"species": "Pd(CO)", "name": "carbonylpalladium", "formula": "COPd", "spin": "singlet", "spins_tried": ["singlet", "triplet"], "starts_relaxed": {"by the learned potential": 14, "by DFT, until clearly higher": 6}, "in_PBE0-D3(BJ)": {"bonds_to_the_centre": [{"ligand": "CO", "count": 1, "distances_Å": {"Pd–C": 1.837}, "bond_order": 1.11, "relaxed_force_constant_N_per_m": 306, "ligand's_intrinsic_charge_e": -0.03}], "centre's_charge_e": {"intrinsic": 0.03, "Bader": 0.09}, "dipole_moment_D": 2.6, "highest_filled_level_eV": -6.39, "orbital_gap_eV": 4.59, "zero_point_energy_kJ_per_mol": 18.9, "entropy_at_298_K_J_per_mol_K": 257, "strongest_harmonic_infrared_bands_[cm⁻¹,km/mol]": [[267, 14], [480, 17], [2144, 652]], "atoms_Å": "Pd 0.000 0.000 0.000; C -1.807 0.006 -0.330; O -2.927 0.010 -0.535"}}, {"species": "CO", "name": "carbon monoxide", "formula": "CO", "smiles": "[C-]#[O+]", "spin": "singlet"}], "run_times": ["search over shapes, conformers and spins, with the learned potential OrbMol-v2, 3 runs (2 to 5 atoms): 11 to 24 s each on 4 vCPUs (AMD EPYC, Intel Xeon).", "PBE0-D3(BJ) relaxations and vibrations, in the DFT code, 3 runs (2 to 5 atoms): 6 to 321 s each on 4 vCPUs (AMD EPYC).", "single points in four functionals, with PBE0's charges and bond orders, in the DFT code, 3 runs (2 to 5 atoms): 9 to 98 s each on 4 vCPUs (AMD EPYC).", "PBE0 single points without and with spin–orbit coupling, in the DFT code, 3 runs (2 to 5 atoms): 3 to 11 s each on 4 vCPUs (AMD EPYC).", "CCSD(T) in a triple-zeta basis, and MP2 in a quadruple-zeta one, in the DFT code (5 atoms): 36 s on 8 vCPUs (AMD EPYC).", "CCSD(T) in a triple-zeta basis, and MP2 in a quadruple-zeta one, in the DFT code, 2 runs (2 to 3 atoms): 3 to 13 s each on 4 vCPUs (AMD EPYC).", "PBE0-D3(BJ) single points of the two unrelaxed fragments, in the DFT code (3 atoms): 15 s on 4 vCPUs (AMD EPYC)."]}